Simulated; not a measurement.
{"formula": "Mg5Pd", "space_group": "Pmma", "property": "plasma frequency and Fermi velocity", "method": {"name": "r²SCAN", "program": "The DFT code and BoltzTraP2 26.3.1", "known_error": "In our tests on 28 metals, its plasma frequencies missed the measured ones by 13% in the median and were mostly too high, most of all in the magnets Fe and FeSn, at 1.7 and 2.6 times the measured."}, "notes": ["BoltzTraP2 interpolated the bands from 2632 irreducible k-points. The sums over the Fermi surface are at 300 K, without spin–orbit coupling. The plasma frequency is Drude's, unscreened. All electrons are taken to have one mean free path λ, which isn't calculated. Correlations that make electrons heavier are left out."], "caution": "The crystal's structure or ground state is in some doubt; see the notes after the results.", "values": {"plasma_frequency_eV": 5.98, "rms_fermi_velocity_1e5_m_per_s": 8.86, "resistivity_times_mean_free_path_1e-16_ohm_m2": 12.8, "lowest_plasma_frequency_eV": 5.74, "highest_plasma_frequency_eV": 6.41, "resistivity_times_mean_free_path_along_best_axis_1e-16_ohm_m2": 11.6, "resistivity_times_mean_free_path_along_worst_axis_1e-16_ohm_m2": 14.4}, "structure": {"cell": {"a": 9.472, "b": 3.219, "c": 8.035}, "sites": [["Mg", "2a", 0, 0, 0], ["Mg", "2e", 0.25, 0, 0.4433], ["Mg", "2f", 0.25, 0.5, 0.1047], ["Mg", "4j", 0.0498, 0.5, 0.6823], ["Pd", "2e", 0.25, 0, 0.8234]], "relaxed_in": "r²SCAN", "starting_structure": "a calculated one from the Alexandria database"}, "ground_state": {"method": "r²SCAN", "program": "dft", "energy_above_hull_meV_per_atom": 52, "magnetic_order": "none"}, "notes_on_the_results": {"notes": ["The plasma frequency is 6.41 eV along a, 5.77 along b and 5.74 along c, with a root mean square of 5.98. On their own k-mesh, these sums have 0.36 states per eV and atom at the Fermi level.", "The resistivity times λ is 11.6 × 10⁻¹⁶ Ω m² along a, 12.7 along b and 14.4 along c, with a harmonic mean of 12.8.", "The remaining notes are on the crystal's structure and ground state.", "The crystal's relaxation moved far from the starting structure.", "Another structure of this formula, one from Alexandria in space group P4/mmm, lies 13 meV per atom below the crystal."]}, "run_times": {"this_property": ["r²SCAN single point with band energies, 10 runs (12 atoms, 192 k-points): from 8 s (bands at 69 k-points) to 60 s (bands at 1,316 k-points) on 16 vCPUs (Intel Xeon), summing to 4.2 min.", "BoltzTraP2, band interpolation and Boltzmann transport, 5 runs (12 atoms): from 12 s (7 bands, 69 irreducible k-points) to 49 s (8 bands, 2,632 irreducible k-points) on 4 vCPUs (AMD EPYC), summing to 1.9 min.", "Together these used 74 vCPU-minutes."]}}